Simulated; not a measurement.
{"formula": "Tl3BiBr6", "space_group": "P2_1/c", "property": "electric field gradients and quadrupole couplings", "method": {"name": "r²SCAN+rVV10", "program": "dft", "known_error": "In our tests on 74 crystals, 83 quadrupole couplings of various elements lay typically 10% from the measured ones, and within 25% four times in five, though small ones can be far off."}, "notes": ["The gradients are for atoms at rest. Vzz is the tensor's principal value of largest size. A coupling is the size of eQVzz/h, for the isotope's tabulated quadrupole moment Q (Stone, IAEA, INDC(NDS)-0833, 2021, and for Bi arXiv:2503.19488). A site's number counts its element's sites in the structure's order. The gradients are calculated with harder PAW data than usual, which can change the gradients at elements other than Bi by about a tenth.", "Spin–orbit coupling is left out, which can move the gradients at and beside Tl and Bi. In our tests it moved some heavy elements' by next to nothing, and Bi's in Bi₂Se₃ by over half.", "The remaining notes are on the crystal's structure and ground state.", "Without spin–orbit coupling, the gap in r²SCAN+rVV10 of a compound of Pb, Bi or Po can be far wider than the real one, as it is in PbTe and Bi₂Te₃.", "With spin–orbit coupling a gap in r²SCAN+rVV10 is usually too narrow, so it needn't be nearer the real one than the gap without."], "caution": "Some of these results are doubtful; see the notes after them.", "values": {"sites": {"Tl1": {"Vzz_1e21_V_per_m2": 5.29, "asymmetry": 0.52}, "Tl2": {"Vzz_1e21_V_per_m2": 4.98, "asymmetry": 0.95}, "Bi": {"Vzz_1e21_V_per_m2": -1.67, "asymmetry": 0.48, "Vzz_axis": "at 66° to its shortest bond (to Br)", "isotope": "209Bi", "quadrupole_coupling_size_MHz": 17.0, "highest_NQR_line_MHz": 2.78}, "Br1": {"Vzz_1e21_V_per_m2": 19.3, "asymmetry": 0.15, "isotope": "79Br", "quadrupole_coupling_size_MHz": 144, "highest_NQR_line_MHz": 72.3}, "Br2": {"Vzz_1e21_V_per_m2": 23.3, "asymmetry": 0.16, "isotope": "79Br", "quadrupole_coupling_size_MHz": 174, "highest_NQR_line_MHz": 87.4}, "Br3": {"Vzz_1e21_V_per_m2": 17.6, "asymmetry": 0.55, "isotope": "79Br", "quadrupole_coupling_size_MHz": 132, "highest_NQR_line_MHz": 69.0}}}, "structure": {"cell": {"a": 7.32, "b": 8.66, "c": 12.758, "beta": 120.5}, "sites": [["Tl", "2a", 0, 0, 0], ["Tl", "4e", 0.1926, 0.1022, 0.7472], ["Bi", "2d", 0.5, 0, 0.5], ["Br", "4e", 0.12, 0.16, 0.4482], ["Br", "4e", 0.2859, 0.7085, 0.4257], ["Br", "4e", 0.4172, 0.0628, 0.2597]], "relaxed_in": "r²SCAN+rVV10", "starting_structure": "a calculated one from the Open Quantum Materials Database"}, "ground_state": {"method": "r²SCAN+rVV10", "program": "dft", "energy_above_hull_meV_per_atom": 24, "magnetic_order": "none"}, "notes_on_the_results": {"notes": ["By Löwdin's projections, Bi's p orbital along the axis of Vzz holds 0.67 electrons, and the two across it 0.67 each on average. These counts move charge from anions to cations, so they compare only between sites with like neighbours, and to about 0.03 electron. In our tests an imbalance of under 0.2 electron followed the gradient poorly.", "Where the asymmetry is near 1, Vzz's sign and axis say little.", "The remaining notes are on the crystal's structure and ground state.", "Another structure of this formula, one built by analogy with a form of Tl₃BiCl₆, in space group P4_2/m, lies 13 meV per atom below the crystal."]}, "run_times": {"this_property": ["r²SCAN+rVV10 single point with electric field gradients (20 atoms, 60 k-points, 800 eV cutoff): 54 s on 16 vCPUs (Intel Xeon).", "r²SCAN+rVV10 single point (20 atoms, 60 k-points): 25 s on 16 vCPUs (Intel Xeon).", "Together these used 21 vCPU-minutes."]}}